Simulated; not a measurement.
{"formula": "Na3ErV2O8", "space_group": "P2_1/c", "property": "lattice thermal conductivity", "of": {"temperature_K": 300}, "method": {"name": "harmonic phonons by finite displacements in r²SCAN", "program": "Our DFT code for the forces and phonopy 4.13 for the interpolation, with our own scripts for the force constants and sums", "known_error": "In our tests of r²SCAN, 11 of 136 crystals with a measured structure had an imaginary mode, and in 7 crystals whose lowest mode was at 20i to 73i cm⁻¹, VASP's lay within 9 cm⁻¹ of it."}, "notes": ["Wavevectors q are in the reciprocal axes of the conventional cell.", "Our tests of these vibrations against measurement had no crystal with a partly filled 4f shell in the core.", "The remaining notes are on the crystal's structure and ground state.", "Er is calculated as trivalent, with its 4f electrons held in the core, so their moment and levels are left out. Its PAW file is pslibrary's, regenerated with an added f projector that was set by agreement with VASP.", "The gap in r²SCAN is usually too narrow, but the 4f levels that are left out, above all Pr's and Tb's, can really lie inside a wide gap, and make the real one narrower still."], "values": {"conductivity_W_per_m_K": null}, "structure": {"cell": {"a": 5.466, "b": 9.702, "c": 8.77, "beta": 125.48}, "sites": [["Na", "2a", 0, 0, 0], ["Na", "4e", 0.3013, 0.1416, 0.793], ["Er", "2d", 0.5, 0, 0.5], ["V", "4e", 0.2063, 0.6824, 0.2227], ["O", "4e", 0.1373, 0.1309, 0.4705], ["O", "4e", 0.1957, 0.6418, 0.758], ["O", "4e", 0.2658, 0.5986, 0.4064], ["O", "4e", 0.4897, 0.6379, 0.199]], "relaxed_in": "r²SCAN", "starting_structure": "a calculated one from the Materials Project"}, "ground_state": {"method": "r²SCAN", "program": "our DFT code", "energy_above_hull_meV_per_atom": 0, "magnetic_order_without_4f_moments": "none"}, "notes_on_the_results": {"notes": ["No conductivity was calculated, since the Boltzmann equation needs every phonon to be real.", "There are imaginary modes at 6 of the 8 wavevectors that were calculated. The lowest calculated mode is 35i cm⁻¹ at q = (1/2, 1/2, 1/2). It has 78% of its kinetic energy on Na and 11% on O. Na moves furthest. So the crystal would distort at 0 K, unless zero-point motion prevents it. Heat can make such a structure stable, which harmonic phonons can't show."]}, "run_times": {"this_property": ["Our DFT code, r²SCAN single point (28 atoms, 32 k-points): 32 s on 4 vCPUs (AMD EPYC).", "Our DFT code, r²SCAN single point, 198 runs: from 7 s (28 atoms, 32 k-points) to 33 s (56 atoms, 16 k-points) on 16 vCPUs (AMD EPYC), summing to 66 min.", "Our DFT code, r²SCAN DFPT permittivity and Born charges with their ground state (28 atoms, 36 k-points): 3.3 min on 16 vCPUs (AMD EPYC).", "phonopy, phonon spectrum and thermal properties from given force constants (28 atoms): 9 s on 4 vCPUs (AMD EPYC).", "phonopy, phonon density of states from given force constants (28 atoms): 3 s on 4 vCPUs (AMD EPYC).", "Together these used 19 vCPU-hours."]}}